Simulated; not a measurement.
{"formula": "BaCo2Si2", "space_group": "I4/mmm", "property": "band gap", "method": {"name": "HSE06, without phonons or spin–orbit coupling", "program": "dft", "known_error": "In our tests HSE06 closed several narrow gaps, of up to 0.3 eV, and an optical one of 0.75 eV. A zero can also be false where the real crystal has a lower symmetry."}, "notes": ["The remaining notes are on the crystal's structure and ground state.", "r²SCAN puts the magnetic metals Cr, Fe and Co too low in energy beside many of their compounds, so one that has been made can seem unstable, most of all where that element is among its competing phases."], "values": {"band_gap_eV": 0.0}, "structure": {"cell": {"a": 3.899, "c": 12.283}, "sites": [["Ba", "2a", 0, 0, 0], ["Co", "4d", 0, 0.5, 0.25], ["Si", "4e", 0, 0, 0.3376]], "relaxed_in": "r²SCAN", "starting_structure": "a calculated one from the Open Quantum Materials Database"}, "ground_state": {"method": "r²SCAN", "program": "dft", "energy_above_hull_meV_per_atom": 24, "band_gap_eV": 0.0, "magnetic_order": "none"}, "run_times": {"this_property": ["HSE06 single point with band energies (5 atoms, 147 k-points, bands at 7 k-points): 14 s on 16 vCPUs (AMD EPYC)."]}}